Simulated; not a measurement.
{"formula": "AlCr2VO6", "space_group": "R3", "property": "band gap", "method": {"name": "HSE06, without phonons or spin–orbit coupling", "program": "dft", "known_error": "In our tests on 44 magnetic insulators of 3d metals, HSE06 missed the measured gap, mostly an edge of absorption, by 0.7 eV on average, and was usually too wide."}, "notes": ["The least direct gap is taken within one spin.", "HSE06's band edges were sought on its k-mesh, at points where the ground state's bands lie at or near their edges, and where its own levels pointed to a narrower gap. So a place that symmetry doesn't fix is usually taken from those bands, and is only rough.", "Excitations within a partly filled d shell can absorb light far below this gap.", "Coordinates of k are in the reciprocal axes of the conventional cell.", "The remaining notes are on the crystal's structure and ground state.", "r²SCAN+U can choose the wrong magnetic order, or give one to a crystal that really has none."], "caution": "The crystal's structure or ground state is in some doubt; see the notes after the results.", "structure": {"cell": {"a": 4.936, "c": 13.55}, "sites": [["Al", "3a", 0, 0, 0], ["Cr", "3a", 0, 0, 0.1987], ["Cr", "3a", 0, 0, 0.6984], ["V", "3a", 0, 0, 0.4999], ["O", "9b", -0.0002, 0.7016, 0.0981], ["O", "9b", 0.0133, 0.3603, 0.2693]], "relaxed_in": "r²SCAN+U (U = 1 eV on Cr and 1 eV on V)", "starting_structure": "a calculated one from the Alexandria database"}, "values": {"band_gap_eV": 3.09, "gap_type": "indirect", "valence_top_at": "near k = (0.42, −0.28, 0.7)", "conduction_bottom_at": "near k = (0.36, 0.36, 0)", "least_direct_gap_eV": 3.14, "least_direct_gap_at": "near k = (0.52, −0.33, 0.84)", "sizes_of_the_largest_moments_within_atomic_spheres_μB": {"Cr": 2.43, "V": 1.52}}, "ground_state": {"method": "r²SCAN+U", "program": "dft", "energy_above_hull_meV_per_atom": 17, "band_gap_eV": 1.58, "magnetic_order": "ferrimagnetic", "kind_of_order_is_decided_in_this_method": false}, "notes_on_the_results": {"notes": ["Both edges belong to the majority spin.", "The remaining notes are on the crystal's structure and ground state.", "The magnetic order is undecided, since the lowest states are too close to rank with confidence.", "The gap depends on the order: in r²SCAN+U and on the same k-points, another state, with opposed spins and no net moment, has a gap that is 0.08 eV narrower."]}, "run_times": {"this_property": ["HSE06 single point with band energies (10 atoms, 81 k-points, bands at 6 k-points, spin-polarised): 46 s on 16 vCPUs (Intel Xeon)."]}}